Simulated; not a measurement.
{"formula": "Mo2OF8", "space_group": "C2/m", "property": "electronic permittivity and Born charges", "method": {"name": "HSE06 perturbation theory, with the ions held, on the structure from r²SCAN+U+rVV10 (U = 2.7 eV on Mo), in its magnetic order", "program": "dft", "known_error": "In our tests of HSE06 on 15 magnetic insulators, beside four in which it gave no value or didn't finish, the electronic permittivity was typically 6% from the measured one, and no crystal's mean error was much over 10%, except in two compounds of Eu, whose values were 20 and 51% too high, but no tested crystal was made of layers or chains or had a moment on a 4d or 5d metal."}, "notes": ["The indices and the reflectance, at normal incidence, hold well below the gap and above the vibrations, and the polarisability is by Clausius and Mossotti's relation. A single permittivity is a mean over directions, and the single index and the reflectance follow from the mean electronic permittivity. The principal indices are listed lowest first, and the birefringence is their spread.", "Tensors have x along a and y in the plane of a and b, and a Born tensor is that of the atom at its site's listed position, with a row for each direction of the field. An element's sites are numbered in the structure's order.", "The remaining notes are on the crystal's structure and ground state.", "r²SCAN+U+rVV10 can choose the wrong magnetic order, or give one to a crystal that really has none.", "A U can give moments to a compound with one d electron that really has none, as it does the metal SrVO₃, and VO₂, whose ions really pair."], "caution": "Some of these results are doubtful; see the notes after them.", "structure": {"cell": {"a": 5.839, "b": 8.698, "c": 6.43, "beta": 88.72}, "sites": [["Mo", "4i", 0.1187, 0, 0.2627], ["O", "2a", 0, 0, 0], ["F", "4i", 0.191, 0, 0.5762], ["F", "4i", 0.4207, 0, 0.1902], ["F", "8j", 0.0885, 0.2108, 0.2928]], "relaxed_in": "r²SCAN+U+rVV10 (U = 2.7 eV on Mo)", "starting_structure": "a calculated one from the Alexandria database"}, "values": {"electronic_permittivity": 3.54, "refractive_index": 1.88, "principal_refractive_indices": [1.528, 1.535, 2.436], "birefringence": 0.907, "reflectance_below_the_gap": 0.094, "electronic_polarisability_Å3_per_formula_unit": 17.9, "electronic_permittivity_tensor": [[2.63, 0, 0.99], [0, 2.36, 0], [0.99, 0, 5.64]], "born_charges_e": [{"site": "Mo", "mean": 3.94, "tensor": [[4.21, 0, -1.4], [0, 4.87, 0], [-2.79, 0, 2.73]]}, {"site": "O", "mean": 1.47, "tensor": [[0.08, 0, 2.05], [0, -0.14, 0], [2.12, 0, 4.46]]}, {"site": "F1", "mean": -1.62, "tensor": [[-0.59, 0, -0.45], [0, -0.2, 0], [1.32, 0, -4.08]]}, {"site": "F2", "mean": -1.12, "tensor": [[-2.62, 0, 0.94], [0, -0.86, 0], [-0.54, 0, 0.11]]}, {"site": "F3", "mean": -0.96, "tensor": [[-0.52, 0.14, -0.05], [-0.2, -1.87, -0.03], [0.47, -1.68, -0.5]]}]}, "ground_state": {"method": "r²SCAN+U+rVV10", "program": "dft", "energy_above_hull_meV_per_atom": 76, "magnetic_order": "ferromagnetic", "kind_of_order_is_decided_in_this_method": false}, "notes_on_the_results": {"notes": ["Where the gap without exact exchange is narrow or closed, as it is here, HSE06's electronic permittivity can be far off.", "In HSE06, a Born charge on O is over +5 e in one direction, as in very few of our runs. So the electrons may be near an instability, and these values far off.", "The structure's stability wasn't tested in HSE06. In r²SCAN+U+rVV10 a vibration at Γ is imaginary, at 165i cm⁻¹.", "The remaining notes are on the crystal's structure and ground state.", "The magnetic order is undecided, since the lowest states are too close to rank with confidence.", "A U works against bonds between atoms of Mo or W, and favours moments in their place. In this crystal, atoms of Mo or W have moments, and their polyhedra share edges or faces. Not all such neighbours really bond. But if these do, their moments, their couplings and the gap may be false, and a form with shorter bonds may be more stable. An oxide may also seem much more stable than it is: of 36 with such moments, the U lowered the energy above the hull in 28, and by over 100 meV per atom in 11.", "The gap in r²SCAN+U+rVV10 may be too narrow, but a U on Mo or W can also open a gap in a crystal that is really a metal."]}, "run_times": {"this_property": ["HSE06 single point (11 atoms, 48 k-points, spin-polarised): 17 s on 16 vCPUs (AMD EPYC).", "HSE06 DFPT permittivity and Born charges with their ground state (11 atoms, 48 k-points, 192-point k-mesh for the field's response in a reduced basis, 1,440-point k-mesh for the sum of the electric susceptibility, 18-point k-mesh for the exact exchange in that response, spin-polarised): 65 min on 32 vCPUs (Intel Xeon).", "Together these used 34 vCPU-hours."]}}